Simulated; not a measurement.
{"formula": "K3Y(AsO4)2", "space_group": "P-3m1", "property": "refractive index and optical absorption", "method": {"name": "r²SCAN by independent particles, moved to HSE06's gap, without excitons, local fields, phonons or spin–orbit coupling", "program": "dft", "known_error": "In our tests on 54 crystals with direct gaps over 1.2 eV, it missed the refractive index measured below the gap by 3% on average, while Abbe numbers were about a quarter too high, and absorption near the edge was often only half the measured."}, "notes": ["The remaining notes are on the crystal's structure and ground state.", "The gap in r²SCAN is typically 20 to 30% too narrow, by our tests."], "values": {"refractive_index_at_long_wavelengths": 1.66, "electronic_permittivity": 2.76, "refractive_index_at_589_nm": 1.68, "refractive_index_at_589_nm_by_polarisation": {"across c": 1.67, "along c": 1.7}, "birefringence_at_long_wavelengths": 0.029, "birefringence_at_589_nm": 0.03, "abbe_number": 55, "onset_of_direct_absorption_at_1_per_μm_eV": 6.33, "onset_above_band_gap_eV": 0.46, "onset_of_direct_absorption_at_10_per_μm_eV": 7.03, "direct_absorption_at_589_nm_per_μm": 0, "efficiency_of_an_ideal_solar_cell_0.5_μm_thick_by_direct_absorption_percent": 0.0}, "structure": {"cell": {"a": 5.843, "c": 7.533}, "sites": [["K", "1a", 0, 0, 0], ["K", "2d", "1/3", "2/3", 0.3133], ["Y", "1b", 0, 0, 0.5], ["As", "2d", "1/3", "2/3", 0.763], ["O", "2d", "1/3", "2/3", 0.9811], ["O", "6i", 0.1778, 0.8222, 0.6756]], "relaxed_in": "r²SCAN", "starting_structure": "a calculated one, made by putting other elements into a structure from the Materials Project or the Crystallography Open Database and relaxing it with the learned potential PET-OMat"}, "ground_state": {"method": "r²SCAN", "program": "dft", "energy_above_hull_meV_per_atom": 10, "magnetic_order": "none"}, "notes_on_the_results": {"notes": ["Every transition is moved up by 1.12 eV, which makes the least direct gap 5.97 eV, as in HSE06. The band gap in HSE06 is 5.87 eV, and without phonons nothing is absorbed between the two.", "The transition across r²SCAN's least direct gap, at Γ, is weak: its Kane energy 2|p|²/m is 0.61 eV, as a mean over polarisations (0.92 across c and 0.00 along c). That is summed over the 2 transitions within about 0.03 eV of the lowest. The first transition at that point whose mean Kane energy is 1 eV or more lies 0.96 eV higher.", "Direct absorption that is under 1 per μm, but can still matter in a thick piece, begins at the least direct gap of 5.97 eV.", "Some polarisation reaches 1 per μm at 6.13 eV, and at 7.00 eV all of them do, a spread of 0.87 eV. By axis, it is first reached at 6.13 eV across c and 7.00 eV along c.", "Up to 13 eV, the mean ε₂, smoothed by 0.1 eV, has peaks of 3.8 at 8.5 eV, 3.0 at 9.5 eV and 2.7 at 11.3 eV.", "The onsets share the error of HSE06's gap. In our tests on crystals other than halides to which it gave 4 to 6 eV, HSE06 missed 14 measured band gaps by 0.4 eV on average, nearly always too narrow, and 28 edges of absorption by as much, either way.", "The remaining notes are on the crystal's structure and ground state.", "The crystal lies 10 meV per atom above another structure of this formula, one built by analogy with a form of K₃LaAs₂O₈, in space group P2_1/m."]}, "run_times": {"this_property": ["HSE06 single point with band energies (14 atoms, 36 k-points, bands at 3 k-points): 26 s on 16 vCPUs (Intel Xeon).", "r²SCAN single point with independent-particle optics (14 atoms, 100 k-points, 110 bands, k·p interpolation between the k-points): 49 s on 4 vCPUs (Intel Xeon).", "r²SCAN single point with independent-particle optics (14 atoms, 100 k-points, 1 k-point for the optics, 34 empty bands): 11 s on 4 vCPUs (Intel Xeon).", "Together these used 11 vCPU-minutes."]}}